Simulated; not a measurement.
{"formula": "BaTiS3", "space_group": "Cmc2_1", "property": "orbital make-up of the electronic states", "method": {"name": "r²SCAN, with Löwdin's projections of the states", "program": "our DFT code", "known_error": "In our tests on 61 crystals, our DFT code and VASP agreed within 0.05 eV on a centre and 1 point on a share nine times in ten, but another choice of orbitals often changes a share by 10 to 60% of itself, and typically moves a centre by 0.1 eV, or by 0.3 for an early metal's d and 0.7 for a metal's p."}, "notes": ["Our DFT code projects the states on free atoms' orbitals, made orthogonal by Löwdin's method, and our own script averages over energy, so counts and shares are approximate.", "A shell's centre is the mean energy of the middle 80% of its filled states, over all its element's atoms, and its marks are the means around their 10% and 90% points. Its count includes its share of the bonds, so a formally empty shell has one too.", "Energies are from the valence-band top, and states are counted down to −17 eV. A shell may have gaps between its marks, so its centre is a mean and needn't be a level. Weight in a distant band can pull a mark far out, and the centre too.", "The shares of the highest filled and the lowest empty state are means over any states that are degenerate with them. Those within 0.3 eV can differ, since a flatter band nearby can outweigh that state.", "The rest of the states lies in shells that aren't named, such as most elements' outer s, or in no orbital, as between the atoms. Most metals' empty p shells aren't projected on, so their neighbours' counts and shares take in part of that weight.", "The empty d shell of Ba is projected on for the shares, and not for the counts.", "The d shell of Ba is wide enough to take in part of the neighbours' states, so its weight in the filled states can be too high.", "These states are calculated without spin–orbit coupling, which would split Ba 5p."], "caution": "The crystal's structure or ground state is in some doubt; see the notes after the results.", "structure": {"cell": {"a": 6.798, "b": 11.794, "c": 5.836}, "sites": [["Ba", "4a", 0, 0.1655, 0], ["Ti", "4a", 0, 0.4772, 0.2654], ["S", "4a", 0, 0.328, 0.5052], ["S", "8b", 0.2444, 0.4211, 0.9911]], "relaxed_in": "r²SCAN", "starting_structure": "a calculated one from the Open Quantum Materials Database"}, "values": {"filled_shells": {"Ba 5p": {"electrons_per_atom": 6.0, "centre_eV": -12.88, "lower_mark_eV": -13.4, "upper_mark_eV": -12.0}, "Ti 3d": {"electrons_per_atom": 2.7, "centre_eV": null, "lower_mark_eV": null, "upper_mark_eV": -1.3}, "S 3p": {"electrons_per_atom": 4.9, "centre_eV": -2.51, "lower_mark_eV": -4.1, "upper_mark_eV": -0.8}}, "shares_within_0.3_eV_of_the_valence_band_top_percent": {"S 3p": 96, "Ba 5d": 2, "Ti 3d": 1, "the rest": 2}, "shares_within_0.3_eV_of_the_conduction_band_bottom_percent": {"Ti 3d": 68, "S 3p": 24, "Ba 5d": 4, "the rest": 4}, "shares_of_the_highest_filled_state_percent": {"S 3p": 98, "the rest": 1}, "shares_of_the_lowest_empty_state_percent": {"Ti 3d": 69, "S 3p": 23, "Ba 5d": 4, "the rest": 3}}, "ground_state": {"method": "r²SCAN", "program": "our DFT code", "energy_above_hull_meV_per_atom": 0, "magnetic_order": "none"}, "notes_on_the_results": {"notes": ["Part of Ti 3d lies far down, among the s bands, which pull its lower mark down to −7.8 eV, and can pull its centre too, which comes out at −2.95 eV, so neither is given as a value.", "The highest energy at which Ba 5p holds most of the states is −12.46 eV, with no empty range between that and the next filled states.", "The remaining notes are on the crystal's structure and ground state.", "In r²SCAN, a gap as narrow as this crystal's is often half the real one, or less."]}, "run_times": {"this_property": ["Our DFT code, r²SCAN single point with density of states, 2 runs (10 atoms, 5×5×5 k-mesh, 10×10×10 k-mesh for the density of states): 29 to 34 s each on 16 vCPUs (AMD EPYC).", "Of these, the runs added for the analysis of the shells (methods run: r²SCAN) used 7.7 vCPU-minutes.", "Of these, the runs added for the analysis of the band edges (methods run: r²SCAN) used 9.1 vCPU-minutes.", "A calculation may also rest on runs that weren't added for it."]}}